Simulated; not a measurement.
{"formula": "Hg3TeS2", "space_group": "Cc", "property": "point defect", "of": {"defect": "S vacancy", "site": ["S", "4a", 0.3907, 0.2595, 0.6401]}, "method": {"name": "r²SCAN+rVV10 supercell at one k-point, searched from several starting structures in PBEsol, corrected for its size, and set against HSE06's band edges", "program": "VASP 6.6.1, with our DFT code for the band edges and the permittivity, and pydefect 0.10.1 for the correction", "known_error": "Seven anion vacancies' levels were 0.6 eV from measured ones on average; formation energies were 0.5 eV off for Schottky and Frenkel pairs, nearly all in halides, and a like calculation of neutral oxygen vacancies was 0.8 eV off; those tests had no host whose gap r²SCAN closes."}, "caution": "Some of these results are doubtful; see the notes after them.", "values": {"host_band_gap_eV": 0.12, "stable_charges": [2, 1, 0], "further_charges_may_be_stable": true, "transition_levels": [{"charges": "+2/+1", "above_valence_band_eV": 0.11, "below_conduction_band_eV": 0.01, "kind": "shallow donor"}, {"charges": "+1/0", "above_valence_band_eV": 0.12, "below_conduction_band_eV": 0.0, "kind": "shallow donor"}], "formation_energy_with_fermi_level_at_valence_band_top_eV": {"+2": -0.05, "+1": 0.07, "0": 0.19}, "formation_energy_with_fermi_level_in_mid_gap_eV": 0.08, "growth_for_these_energies": {"favours_the_defect": "most", "chemical_potentials_from_elements_at_0_K_eV": {"S": -0.48}, "in_equilibrium_with": ["the phases into which the crystal would decompose, in its place", "elemental Hg", "solid HgS from the Materials Project"]}, "opposite_growth": {"chemical_potentials_from_elements_at_0_K_eV": {"S": -0.16}, "in_equilibrium_with": ["the phases into which the crystal would decompose, in its place", "elemental Te", "solid HgS from the Materials Project", "solid HgTe from the Materials Project"], "adds_to_formation_energy_eV": 0.32}}, "structure": {"cell": {"a": 7.459, "b": 12.968, "c": 7.46, "beta": 109.43}, "sites": [["Hg", "4a", 0, 0.0798, 0], ["Hg", "4a", 0.0254, 0.2373, 0.5075], ["Hg", "4a", 0.0299, 0.3971, 0.0336], ["Te", "4a", 0.3967, 0.0842, 0.1377], ["S", "4a", 0.3907, 0.2595, 0.6401], ["S", "4a", 0.392, 0.4174, 0.1359]], "relaxed_in": "r²SCAN+rVV10", "starting_structure": "a calculated one from the Alexandria database"}, "ground_state": {"method": "r²SCAN+rVV10", "program": "our DFT code", "energy_above_hull_meV_per_atom": 43, "magnetic_order": "none"}, "notes_on_the_results": {"notes": ["Charges from +2 to 0 were calculated, in a supercell of 48 atoms whose images lie 11.4 Å apart. There, at one mean-value k-point, away from Γ, VASP relaxed nine defect structures with PBEsol, and then, with r²SCAN+rVV10, the best at each charge that the defect held. A relaxation stops, often at its first step in the second functional, once it is predicted to gain under 4 meV more in the first or 8 meV in the second, and that gain is counted. One that runs out of steps may have up to 50 meV left. The size correction (after Kumagai and Oba) uses a static permittivity taken as 22. In our DFT code's perturbation theory with r²SCAN a polar vibration is too near zero in frequency to fix the permittivity, and that vibration is taken as real and very soft. That functional gives this crystal next to no gap, so the permittivity is a rough one, from a coarse k-mesh that avoids the points of high symmetry. Of two sites it is on the one that is lowest at a charge of +2, by 0.00 eV in PBEsol. Its other charges were started only there, and on another site its levels may differ.", "Aligned by the mean electrostatic potential, HSE06's valence-band top lies 0.24 eV below r²SCAN+rVV10's, and its conduction-band bottom 0.12 eV below r²SCAN+rVV10's, whose gap is 0.01 eV with the supercell's settings. Since its bands meet or nearly do, r²SCAN+rVV10's edges needn't be the same states as HSE06's, so whatever rests on them is rough. Spin–orbit coupling is left out, and may narrow that gap by up to a few tenths of an eV. Unless it is said below, a deep level stays put while those edges move, so its depth changes by that edge's shift.", "The level (+2/+1) is shallow: no deeper state of its electron was found by a search that began in PBEsol, and a hydrogen-like model with a calculated band mass of 0.098 free-electron masses binds it by roughly 0.011 eV. The level (+1/0) is shallow: no deeper state of its electron was found by a search that began in PBEsol, and a hydrogen-like model with a calculated band mass of 0.098 free-electron masses binds it by under 0.01 eV.", "At a charge of +2, its 4 nearest Hg (at first 2.53 to 2.59 Å away) move by 0.6 to 0.8 Å outwards.", "At a charge of 0 it or the atoms near it can rearrange, but the best such structure that was found misses being stable by 0.56 eV where it comes nearest: one Hg atom nearby moves 1.4 Å towards the site, and then has 1 Hg at 2.81 Å, 2 Te at 3.15 to 3.41 Å and 1 S at 3.16 Å.", "These energies put the crystal 43 meV per atom above its competing phases of other formulas, so it is taken as level with them, which narrows the chemical potentials' range or fixes them.", "No run was made at a negative charge, since the search stops where PBEsol shows no level of the defect's own for more electrons, so such a state isn't ruled out.", "With the Fermi level less than 0.02 eV above the valence-band top its energy is below zero, so it would form until it had pushed the Fermi level back.", "The level (+2/+1) lies so near the valence-band top that the charge +2 may not be stable. With so narrow a gap in r²SCAN the bands are far from parabolic, so the band mass is rough, and so is a shallow level's depth. Only the nearest neighbours are listed, so longer bonds may be left out.", "The remaining notes are on the crystal's structure and ground state.", "The ground state's bands, in r²SCAN+rVV10, touch or overlap only slightly, and that functional can close a real gap."]}, "run_times": {"this_property": ["Our DFT code, r²SCAN single point, 2 runs (12 atoms): 14 s (3×3×3 k-mesh) and 5.9 min (288 k-points) on 4 vCPUs.", "Our DFT code, r²SCAN single point with band energies (12 atoms, 135 k-points, bands at 211 k-points): 4 s on one H100 GPU.", "Our DFT code, r²SCAN single point with band energies, 3 runs (12 atoms): from 24 s (135 k-points, bands at 16 k-points) to 31 s (135 k-points, bands at 15 k-points) on 4 vCPUs, summing to 82 s.", "Our DFT code, HSE06 single point with band energies, 2 runs (12 atoms, 60 k-points): 86 s (bands at 5 k-points) and 2.5 min (bands at 1 k-point) on 32 vCPUs.", "Our DFT code, r²SCAN DFPT permittivity and Born charges with their ground state (12 atoms, 3×3×3 k-mesh): 10 min on 4 vCPUs (Intel Xeon 6975P-C).", "Our DFT code, r²SCAN DFPT Γ-point phonons with their ground state (12 atoms, 3×3×3 k-mesh): 84 min on 4 vCPUs (AMD EPYC).", "pydefect, finite-size charge corrections, 7 runs: 2 to 3 s each on 4 vCPUs (Intel Xeon), summing to 16 s.", "Its runs, timed or not, include those on the perfect crystal, and any on an element, but not those behind its hull of competing phases."]}}